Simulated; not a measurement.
{"formula": "ZrCl3", "space_group": "C2/m", "property": "band gap under pressure", "method": {"name": "r²SCAN+rVV10, from cells of slightly less and more volume with the shape and atoms relaxed, at 0 K", "program": "dft", "known_error": "In our tests of r²SCAN on nine mostly stiff crystals without moments, the gap's dE/d ln V was on average 1.0 eV from the measured one and its dE/dP 7 meV per GPa, though a soft crystal's error per GPa can be many times that."}, "notes": ["Its molecules, chains or layers are only weakly bound to one another, so the modulus, and any slope per GPa, is rough."], "caution": "The crystal's structure or ground state is in some doubt; see the notes after the results.", "values": {"gap_slope_with_pressure_meV_per_GPa": -89.4, "gap_slope_with_log_volume_eV": 1.55, "least_direct_gap_slope_with_log_volume_eV": 1.4, "hydrostatic_bulk_modulus_GPa": 17.3}, "structure": {"cell": {"a": 6.303, "b": 10.613, "c": 6.071, "beta": 90.25}, "sites": [["Zr", "4g", 0, 0.1426, 0], ["Cl", "4i", 0.1731, 0, 0.7286], ["Cl", "8j", 0.1783, 0.3266, 0.7655]], "relaxed_in": "r²SCAN+rVV10", "starting_structure": "a calculated one from the Materials Project"}, "ground_state": {"method": "r²SCAN+rVV10", "program": "dft", "energy_above_hull_meV_per_atom": 4, "band_gap_eV": 0.55, "magnetic_order": "none", "kind_of_order_is_decided_in_this_method": false}, "notes_on_the_results": {"notes": ["With 2% less and more volume (steps of 0.02 in ln V), and the shape and atoms relaxed, the pressure changes by +0.38 and −0.31 GPa, which is a bulk modulus of 17.3 GPa. Each 1% of volume changes a by 0.25%, b by 0.10% and c by 0.65%, and the angles too.", "The r²SCAN+rVV10 gap changes by −32 meV when squeezed and by +30 meV when stretched, so dE/d ln V is 1.55 eV and dE/dP is −89.4 meV per GPa.", "The least direct gap changes by −29 meV when squeezed and by +27 meV when stretched, so its dE/d ln V is 1.40 eV and its dE/dP is −81.1 meV per GPa.", "The remaining notes are on the crystal's structure and ground state.", "The crystal's relaxation began in space group P-31m with 8 atoms in the primitive cell, and didn't keep that symmetry.", "A rougher run with a net moment of 1 μB held in the primitive cell lay 6.8 meV per atom lower, so a state with moments probably lies lower.", "At its size, the gap in r²SCAN+rVV10 is typically 20 to 40% too narrow, by our tests, and can be under half the real one."]}, "run_times": {"this_property": ["r²SCAN+rVV10 relaxation in a fixed cell, 9 runs (8 atoms, 180 k-points): from 5 s (1 step) to 27 s (5 steps) on 16 vCPUs, summing to 1.7 min.", "r²SCAN+rVV10 single point with band energies, 3 runs (8 atoms): from 6 s (120 k-points, bands at 64 k-points) to 7 s (5×5×5 k-mesh, bands at 55 k-points) on 16 vCPUs, summing to 20 s.", "Together these used 33 vCPU-minutes."]}}